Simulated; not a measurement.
{"formula": "C6H8AgBrN2", "space_group": "P2_1/c", "property": "Bader charges", "method": {"name": "r²SCAN+rVV10, with Bader's analysis of the density", "program": "our DFT code", "known_error": "In our tests on over 100 crystals, our DFT code's and VASP's mean charges of an element differed by 0.01 e in the median, and by about 0.3 e at most, in perchlorates, where our DFT code's match a calculation with all the electrons."}, "notes": ["Sites are numbered by element in the order of the structure's list, and are given only where an element's atoms differ by 0.05 e or more.", "A Bader charge is not an oxidation state: in a salt it's usually smaller, and in an alloy it also counts how the atoms share the space.", "Our own script averages the atoms' charges, and gives any maximum of the density on a bond between two like atoms of a non-metal or metalloid to those atoms.", "The remaining notes are on the crystal's structure and ground state.", "r²SCAN+rVV10 puts Cu's and Ag's filled d levels too high, so such a compound's gap is typically 0.6 to 1.1 eV too narrow, and can close."], "values": {"mean_charges_e": {"Ag": 0.51, "C": 0.22, "N": -1.2, "H": 0.15, "Br": -0.64}, "charges_of_unlike_sites_e": {"C1": 0.53, "C2": -0.04, "C3": 0.53, "C4": -0.02, "C5": -0.05, "C6": 0.35, "N1": -1.31, "N2": -1.1, "H1": 0.1, "H2": 0.06, "H3": 0.41, "H4": 0.09, "H5": 0.04, "H6": 0.08, "H7": 0.04, "H8": 0.42}, "mean_basin_volumes_Å3": {"Ag": 21.7, "C": 9.8, "N": 13.7, "H": 5.6, "Br": 37.6}}, "structure": {"cell": {"a": 6.285, "b": 7.149, "c": 17.444, "beta": 100.72}, "sites": [["Ag", "4e", 0.1026, 0.0498, 0.0832], ["C", "4e", 0.0104, 0.4956, 0.2487], ["C", "4e", 0.1252, 0.04, 0.6898], ["C", "4e", 0.2959, 0.0925, 0.8436], ["C", "4e", 0.3386, 0.1033, 0.7095], ["C", "4e", 0.4235, 0.1296, 0.7885], ["C", "4e", 0.4735, 0.1378, 0.6485], ["N", "4e", 0.092, 0.0301, 0.8246], ["N", "4e", 0.3479, 0.2185, 0.5767], ["H", "4e", 0.0486, 0.4835, 0.1296], ["H", "4e", 0.154, 0.0485, 0.2649], ["H", "4e", 0.2566, 0.1151, 0.5463], ["H", "4e", 0.3601, 0.1121, 0.9053], ["H", "4e", 0.3939, 0.7328, 0.8286], ["H", "4e", 0.4123, 0.6801, 0.692], ["H", "4e", 0.4531, -0.0042, 0.3644], ["H", "4e", 0.4565, 0.2557, 0.5425], ["Br", "4e", 0.2208, 0.765, 0.516]], "relaxed_in": "r²SCAN+rVV10", "starting_structure": "a measured one from the Crystallography Open Database"}, "ground_state": {"method": "r²SCAN+rVV10", "program": "our DFT code", "energy_above_hull_meV_per_atom": 191, "magnetic_order": "none"}, "notes_on_the_results": {"notes": ["The remaining notes are on the crystal's structure and ground state.", "Its volume ends 6% smaller than in the measured structure from which it began. The calculation leaves out thermal and zero-point expansion."]}, "run_times": {"this_property": ["Our DFT code, r²SCAN+rVV10 single point with Bader charges (72 atoms, 60 k-points): 41 s on 16 vCPUs (AMD EPYC)."]}}